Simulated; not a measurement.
{"formula": "RbAg2AsCl8", "space_group": "P-1", "property": "orbital make-up of the electronic states", "method": {"name": "r²SCAN+rVV10, with Löwdin's projections of the states", "program": "our DFT code", "known_error": "In our tests on 61 crystals, our DFT code and VASP agreed within 0.05 eV on a centre and 1 point on a share nine times in ten, but another choice of orbitals often changes a share by 10 to 60% of itself, and typically moves a centre by 0.1 eV, or by 0.3 for an early metal's d and 0.7 for a metal's p."}, "notes": ["Our DFT code projects the states on free atoms' orbitals, made orthogonal by Löwdin's method, and our own script averages over energy, so counts and shares are approximate.", "A shell's centre is the mean energy of the middle 80% of its filled states, over all its element's atoms, and its marks are the means around their 10% and 90% points. Its count includes its share of the bonds, so a formally empty shell has one too.", "Energies are from the Fermi level, and states are counted down to −12 eV, or −17 for Rb 4p, As 4s, As 4p and Cl 3p. A shell may have gaps between its marks, so its centre is a mean and needn't be a level. Weight in a distant band can pull a mark far out, and the centre too.", "Densities of states are of both spins, and are converged to about 5%, except beside narrow peaks and in dips. Those at the Fermi level are averaged over about 0.1 eV, so beside a steep edge they take in its tail.", "The empty d shell of Rb isn't projected on, though those of Ca, Sr and Ba are. So the other atoms' figures take in part of that weight, and can read up to about a fifth higher than they would beside one of those three.", "The rest of the states lies in shells that aren't named, such as most elements' outer s, or in no orbital, as between the atoms. Most metals' empty p shells aren't projected on, so their neighbours' counts and shares take in part of that weight.", "These states are calculated without spin–orbit coupling, which would split Rb 4p.", "The remaining notes are on the crystal's structure and ground state.", "r²SCAN+rVV10 puts Cu's and Ag's filled d levels too high, so such a compound's gap is typically 1 to 2 eV too narrow, and can close."], "caution": "The crystal's structure or ground state is in some doubt; see the notes after the results.", "structure": {"cell": {"a": 6.221, "b": 8.135, "c": 6.548, "alpha": 95.71, "beta": 97.46, "gamma": 110.28}, "sites": [["Rb", "1a", 0, 0, 0], ["Ag", "2i", 0.2979, 0.7673, 0.386], ["As", "1e", 0.5, 0.5, 0], ["Cl", "2i", 0.1327, 0.3566, 0.7742], ["Cl", "2i", 0.2681, 0.051, 0.4914], ["Cl", "2i", 0.2916, 0.4637, 0.2919], ["Cl", "2i", 0.4446, 0.7754, -0.0367]], "relaxed_in": "r²SCAN+rVV10", "starting_structure": "a calculated one from the Alexandria database"}, "values": {"filled_shells": {"Rb 4p": {"electrons_per_atom": 6.0, "centre_eV": -9.56, "lower_mark_eV": -9.6, "upper_mark_eV": -9.5}, "Ag 4d": {"electrons_per_atom": 9.6, "centre_eV": -3.16, "lower_mark_eV": -4.7, "upper_mark_eV": -1.4}, "As 4s": {"electrons_per_atom": 1.8, "centre_eV": -10.75, "lower_mark_eV": -16.5, "upper_mark_eV": -1.7}, "As 4p": {"electrons_per_atom": 2.3, "centre_eV": null, "lower_mark_eV": null, "upper_mark_eV": -3.4}, "Cl 3p": {"electrons_per_atom": 5.4, "centre_eV": -2.64, "lower_mark_eV": -5.0, "upper_mark_eV": -1.1}}, "states_at_the_fermi_level_per_eV_per_atom": 0.13, "mean_states_per_eV_per_atom_in_ranges_from_the_fermi_level": {"−1.5 to 0 eV": 0.67, "−0.3 to 0 eV": 0.25, "0 to 0.3 eV": 0.36, "0 to 1.5 eV": 0.11}, "shares_at_the_fermi_level_percent": {"Cl 3p": 67, "Ag 4d": 23, "As 4s": 6, "As 4p": 1, "the rest": 3}, "states_at_the_fermi_level_per_eV_per_atom_of_its_element": {"Ag 4d": 0.18, "As 4s": 0.092, "As 4p": 0.021, "Cl 3p": 0.13}}, "ground_state": {"method": "r²SCAN+rVV10", "program": "our DFT code", "energy_above_hull_meV_per_atom": 96, "magnetic_order": "none"}, "notes_on_the_results": {"notes": ["Part of As 4p lies far down, among the s bands, which pull its lower mark down to −15.3 eV, and can pull its centre too, which comes out at −6.83 eV, so neither is given as a value.", "Within 1.5 eV of the Fermi level the density of states, per eV and atom and averaged over about 0.1 eV, is highest (1.81) at −1.45 eV. Within 1.5 eV of the Fermi level it is lowest (0.000) at the upper end of that range.", "The remaining notes are on the crystal's structure and ground state.", "The crystal's relaxation moved far from the starting structure."]}, "run_times": {"this_property": ["Our DFT code, r²SCAN+rVV10 single point with density of states (12 atoms, 180 k-points, 1,080-point k-mesh for the density of states): 1.8 min on 16 vCPUs (Intel Xeon)."]}}